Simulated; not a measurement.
{"formula": "CoPtIrO6", "space_group": "P-31c", "property": "magnetic moments under pressure", "method": {"name": "r²SCAN+U (U = 2.3 eV on Co), from cells of slightly less and more volume with the shape and atoms relaxed, at 0 K", "program": "dft", "known_error": "In our tests of r²SCAN on three strongly magnetic metals, the net moment's fall with pressure was within 12% of the measured one in two of them, but three times too small in YFe₂, and in 29 crystals whose d ln m/d ln V was 1 or more, another meta-GGA found no magnetic order in half, and typically differed by a factor of two in the rest."}, "notes": ["The values leave out spin–orbit coupling.", "The remaining notes are on the crystal's structure and ground state.", "The magnetic orders were compared without spin–orbit coupling, which is strong on Ir, and can change which is lowest.", "r²SCAN+U can choose the wrong magnetic order, or give one to a crystal that really has none."], "caution": "The crystal's structure or ground state is in some doubt; see the notes after the results.", "values": {"log_moment_slope_with_log_volume": 0.47, "hydrostatic_bulk_modulus_GPa": 136}, "structure": {"cell": {"a": 5.111, "c": 8.663}, "sites": [["Co", "2b", 0, 0, 0], ["Pt", "2c", "1/3", "2/3", 0.25], ["Ir", "2d", "2/3", "1/3", 0.25], ["O", "12i", 0.008, 0.3535, 0.6286]], "relaxed_in": "r²SCAN+U (U = 2.3 eV on Co)", "starting_structure": "a calculated one from the Alexandria database"}, "ground_state": {"method": "r²SCAN+U", "program": "dft", "energy_above_hull_meV_per_atom": 97, "magnetic_order": "ferrimagnetic"}, "notes_on_the_results": {"notes": ["With 2% less and more volume (steps of 0.02 in ln V), and the shape and atoms relaxed, in the same magnetic order, the pressure changes by +2.84 and −2.58 GPa, which is a bulk modulus of 136 GPa. Each 1% of volume changes a by 0.17% and c by 0.67%.", "The integral of the spin density's size, which is 0.61 μB per atom, changes by −1.00% when squeezed and by +0.88% when stretched, so d ln m/d ln V is 0.47.", "The remaining notes are on the crystal's structure and ground state.", "The Co and Ir ions lie on a symmetry axis and, by a rough count from the net moment, may have their d level partly filled, and no run started from a Jahn–Teller distortion that alternates from ion to ion. So r²SCAN+U could have missed a gap that needs such a distortion, or an order of the orbitals or charges.", "The crystal comes out as a metal with its U, which suits insulators: a U favours moments, and an order of charges or orbitals that would open a gap can be missed.", "Spin–orbit coupling takes the ground state's density of states at the Fermi level from 0.15 to 0.21 per eV per atom."]}, "run_times": {"this_property": ["r²SCAN+U relaxation in a fixed cell, 5 runs (18 atoms, 600 k-points, spin-polarised): from 23 s (1 step) to 43 s (4 steps) on 16 vCPUs (AMD EPYC), summing to 2.7 min."]}}